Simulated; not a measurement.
{"formula": "Ba4MnGa2S6F4", "space_group": "Cmce", "property": "lattice thermal conductivity", "of": {"temperature_K": 300}, "method": {"name": "the phonons' Boltzmann equation with three-phonon, four-phonon and isotope scattering but none by spins, and wave-like tunnelling between branches, on forces from r²SCAN", "program": "The DFT code, phono3py 4.13 and FourPhonon 1.3, with our own scripts for the force constants", "known_error": "In our test of r²SCAN near 300 K on 7 crystals with such strongly damped phonons, it was typically a factor of 1.4 from the measured value, and mostly too low. None of those was a metal or a magnet, or held hydrogen."}, "notes": ["The conductivity is a mean over directions, for the perfect lattice as it is at 0 K, whether or not that survives to this temperature.", "The force constants were fitted to the forces in 22 randomly displaced supercells, with Born charges found by perturbation theory with PBEsol+U, on the crystal as relaxed in that, with a U of 3.9 eV on Mn.", "The strongest bonds set the cubic forces' share, which says little of a loosely held atom.", "The carriers' medians are weighted by the heat that each mode carries, and that of the free path needn't be the product of the other two. These medians follow whichever modes still carry the heat, so more scattering can raise them.", "Branches are counted from the lowest at each wavevector.", "The phonons' mesh has 162 wavevectors, and a listed mode's share of the heat is that of all its equivalent wavevectors together. The modes nearest Γ also stand for the longer waves that the mesh misses, so their shares, and those of the lowest frequencies, depend on the mesh.", "Tunnelling between branches is in the conductivity, and is left out of the shares of the heat and of the medians.", "The grains' walls are taken to scatter every phonon. The values by axis within one grain have the bulk crystal's tunnelling.", "An element's sites are numbered in the order in which the structure lists them.", "The heat capacity and the diffusivity too are the vibrations' alone.", "Wavevectors q are in the reciprocal axes of the conventional cell.", "The remaining notes are on the crystal's structure and ground state.", "r²SCAN can choose the wrong magnetic order, or give one to a crystal that really has none."], "caution": "Some of these results are doubtful; see the notes after them.", "values": {"conductivity_W_per_m_K": 1.7, "conductivity_by_axis_W_per_m_K": {"a": 1.5, "b": 2.1, "c": 1.6}, "isotopically_pure_conductivity_W_per_m_K": 1.7, "conductivity_in_100_nm_grains_W_per_m_K": 1.3, "conductivity_by_axis_within_one_100_nm_grain_W_per_m_K": {"a": 0.93, "b": 1.6, "c": 1.3}, "frequency_below_which_heat_is_carried_in_100_nm_grains_cm-1": {"50%": 42, "90%": 134}, "percent_of_heat_by_the_lowest_three_branches_in_100_nm_grains": 59, "lattice_thermal_diffusivity_mm2_per_s": 0.97, "isochoric_heat_capacity_MJ_per_m3_K": 1.76, "heat_carriers": {"median_free_path_nm": 34, "median_speed_km_per_s": 2.2, "median_lifetime_ps": 13, "percent_of_heat_capacity_that_carries_half_the_heat": 0.51}, "frequency_below_which_heat_is_carried_cm-1": {"50%": 36, "90%": 109}, "percent_of_heat_by_frequency_cm-1": {"0 to 40": 58, "40 to 60": 24, "60 to 80": 4, "80 to 100": 2, "100 to 120": 3, "120 to 140": 2, "140 to 160": 1, "160 to 180": 0, "180 to 200": 1, "over 200": 5}, "percent_of_heat_by_branch": {"1": 23, "2": 24, "3": 22, "4": 7, "5": 7, "6": 1, "7 to 102": 17}, "modes_that_carry_the_most_heat": [{"branch": 3, "at": "q = (1/3, 0, 0)", "equivalent_wavevectors": 2, "frequency_cm-1": 26, "speed_km_per_s": 4.2, "lifetime_ps": 55, "percent_of_heat": 7.0}, {"branch": 3, "at": "q = (0, 1/9, 0)", "equivalent_wavevectors": 2, "frequency_cm-1": 28, "speed_km_per_s": 4.4, "lifetime_ps": 25, "percent_of_heat": 3.5}, {"branch": 3, "at": "q = (1/3, 1/9, 0)", "equivalent_wavevectors": 4, "frequency_cm-1": 38, "speed_km_per_s": 4.2, "lifetime_ps": 14, "percent_of_heat": 3.4}, {"branch": 1, "at": "q = (1/3, 1/9, 0)", "equivalent_wavevectors": 4, "frequency_cm-1": 20, "speed_km_per_s": 2.2, "lifetime_ps": 44, "percent_of_heat": 2.9}, {"branch": 4, "at": "q = (1/3, 0, 1/3)", "equivalent_wavevectors": 4, "frequency_cm-1": 43, "speed_km_per_s": 3.6, "lifetime_ps": 12, "percent_of_heat": 2.8}, {"branch": 2, "at": "q = (1/3, 1/9, 1/3)", "equivalent_wavevectors": 8, "frequency_cm-1": 29, "speed_km_per_s": 2.2, "lifetime_ps": 18, "percent_of_heat": 2.6}, {"branch": 5, "at": "q = (1/3, 1/9, 1/3)", "equivalent_wavevectors": 8, "frequency_cm-1": 50, "speed_km_per_s": 3.5, "lifetime_ps": 6.8, "percent_of_heat": 2.4}, {"branch": 2, "at": "q = (0, 0, 1/3)", "equivalent_wavevectors": 2, "frequency_cm-1": 22, "speed_km_per_s": 2.5, "lifetime_ps": 32, "percent_of_heat": 2.3}], "heat_capacity_weighted_anharmonic_linewidth_percent_of_frequency": 5.5, "cubic_forces_at_classical_thermal_displacements_percent_of_harmonic": 20, "four_phonon_percent_of_heat_carrying_phonons_scattering": 9, "tunnelling_percent_of_conductivity": 15}, "structure": {"cell": {"a": 18.794, "b": 6.157, "c": 12.826}, "sites": [["Ba", "16g", 0.1724, 0.2341, 0.3744], ["Mn", "4a", 0, 0, 0], ["Ga", "8f", 0, 0.1438, 0.6737], ["S", "8f", 0, 0.2305, 0.3431], ["S", "16g", 0.1, 0.2235, 0.1029], ["F", "8d", 0.2475, 0, 0], ["F", "8e", 0.25, 0.4827, 0.25]], "relaxed_in": "r²SCAN", "starting_structure": "a measured one from the Crystallography Open Database"}, "ground_state": {"method": "r²SCAN", "program": "dft", "energy_above_hull_meV_per_atom": 0, "magnetic_order": "antiferromagnetic"}, "notes_on_the_results": {"notes": ["The forces are those of the antiferromagnetic state that was calculated, at 0 K. Its spins then have less symmetry than the crystal, so the fit averages the force constants over their domains, and misses the harmonic forces by 0.2%. Heat that the spins carry is left out, and so is their scattering of phonons. That scattering would lower the lattice's part, above all where the spins are disordered. In our test at 300 K, MnF₂, MnO and MnTe, and NiO and Fe₂O₃ with a U, came out at 0.7 to 1.4 times their measured conductivities, but Cr₂O₃ at 3.4 times.", "The conductivity would be 9% higher without four-phonon scattering, and unchanged in the relaxation-time approximation.", "Our own correction for the longest sound waves, which phono3py's mesh samples poorly, gives 15% of the conductivity.", "Tunnelling isn't calculated again for the mean values without four-phonon scattering, with one isotope of each element and in grains, but is held at 0.26 W/(m K).", "By the fitted force constants, the lowest optical mode at Γ is 49 cm⁻¹, with 81% of its kinetic energy on Ba and 12% on S; and the lowest mode of the waves that double the cell, at q = (0, 0, 1/2), is 31 cm⁻¹, moving the atoms mostly along a, with 61% of its kinetic energy on Ba, 17% on S (11% on S2) and 11% on Ga. Under 40 cm⁻¹ the fit can be off by tens of cm⁻¹, and can hide a weak instability.", "At 300 K its phonons are strongly damped. Heat then also shifts their frequencies, which is left out, and can change the value by a third or more.", "A separate calculation of its harmonic spectrum, by frozen waves, found no imaginary mode at its own wavevectors.", "The remaining notes are on the crystal's structure and ground state.", "Without a U, the gap in r²SCAN of a compound with moments on an open d shell can be several times too narrow."]}, "run_times": {"this_property": ["Drawing of randomly displaced supercells: 5 s on 4 vCPUs (AMD EPYC).", "r²SCAN single point, 26 runs (spin-polarised): from 51 s (204 atoms, 1 k-point) to 6.5 min (340 atoms, 2 k-points) on 16 vCPUs (AMD EPYC), summing to 61 min.", "PBEsol+U single point, 2 runs (68 atoms, spin-polarised): 25 s (6 k-points) and 66 s (24 k-points) on 16 vCPUs (AMD EPYC).", "PBEsol+U relaxation (68 atoms, 6 k-points, spin-polarised, 5 steps): 62 s on 16 vCPUs (AMD EPYC).", "PBEsol+U single point with band energies, 3 runs (68 atoms, 24 k-points, spin-polarised): from 2.3 min (bands at 10 k-points) to 3.4 min (bands at 29 k-points) on 16 vCPUs (AMD EPYC), summing to 8.9 min.", "PBEsol+U DFPT permittivity and Born charges with their ground state (68 atoms, 12 k-points, spin-polarised): 65 min on 32 vCPUs (AMD EPYC).", "phono3py and FourPhonon, phonon Boltzmann transport with three-phonon scattering and randomly sampled four-phonon processes, after a fit of force constants to given forces (34 atoms, 162 three-phonon q-points): 6.1 min on 16 vCPUs (Intel Xeon).", "Together these used 56 vCPU-hours."]}}